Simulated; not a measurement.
{"formula": "Ca8RhIn2", "space_group": "C2/m", "property": "plasma frequency and Fermi velocity", "method": {"name": "r²SCAN", "program": "The DFT code and BoltzTraP2 26.3.1", "known_error": "In our tests on 28 metals, its plasma frequencies missed the measured ones by 13% in the median and were mostly too high, most of all in the magnets Fe and FeSn, at 1.7 and 2.6 times the measured."}, "notes": ["BoltzTraP2 interpolated the bands from 1352 irreducible k-points. The sums over the Fermi surface are at 300 K, without spin–orbit coupling. The plasma frequency is Drude's, unscreened. All electrons are taken to have one mean free path λ, which isn't calculated. Correlations that make electrons heavier are left out."], "structure": {"cell": {"a": 18.497, "b": 5.479, "c": 7.226, "beta": 109.99}, "sites": [["Ca", "4i", 0.0953, 0, 0.4111], ["Ca", "4i", 0.1486, 0, 0.9453], ["Ca", "4i", 0.2937, 0, 0.717], ["Ca", "4i", 0.4804, 0, 0.209], ["Rh", "2a", 0, 0, 0], ["In", "4i", 0.3214, 0, 0.3001]], "relaxed_in": "r²SCAN", "starting_structure": "a calculated one from the Alexandria database"}, "values": {"plasma_frequency_eV": 1.98, "rms_fermi_velocity_1e5_m_per_s": 2.37, "resistivity_times_mean_free_path_1e-16_ohm_m2": 32.3, "lowest_plasma_frequency_eV": 1.71, "highest_plasma_frequency_eV": 2.14, "resistivity_times_mean_free_path_along_best_axis_1e-16_ohm_m2": 28.8, "resistivity_times_mean_free_path_along_worst_axis_1e-16_ohm_m2": 42.6}, "ground_state": {"method": "r²SCAN", "program": "dft", "energy_above_hull_meV_per_atom": 42, "magnetic_order": "none"}, "notes_on_the_results": {"notes": ["The plasma frequency is 2.14 eV along b, 2.07 at 20° from [101] and 1.71 at 23° from c, with a root mean square of 1.98. On their own k-mesh, these sums have 0.84 states per eV and atom at the Fermi level.", "The resistivity times λ is 28.8 × 10⁻¹⁶ Ω m² at 18° from the normal to the bc plane, 28.9 along b and 42.6 at 18° from c, with a harmonic mean of 32.3."]}, "run_times": {"this_property": ["r²SCAN single point with band energies, 7 runs (11 atoms, 144 k-points): from 13 s (bands at 70 k-points) to 48 s (bands at 1,352 k-points) on 16 vCPUs, summing to 3.3 min.", "BoltzTraP2, band interpolation and Boltzmann transport, 4 runs (11 atoms, 5 bands): from 2 s (70 irreducible k-points) to 6 s (1,352 irreducible k-points) on 4 vCPUs (Intel Xeon), summing to 13 s.", "Together these used 54 vCPU-minutes."]}}